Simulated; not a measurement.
{"formula": "NiPd3", "space_group": "Pmm2", "property": "magnetic ground state among collinear orders", "method": {"name": "r²SCAN", "program": "dft", "known_error": "On metals of V to Ni other than oxides and halides in our tests, it told rightly whether a magnet has a net moment or is an antiferromagnet in 82 of 96, made strong magnets' net moments 14% too large on average, and gave moments to 13 of 22 that have no magnetic order. Its competing phases and elements may have used any of our builds. Put on one zero, their energies agreed within 0.13 meV per atom in nine of ten, but about one magnetic run in fifty ended in another state."}, "notes": ["The moments are spins alone, and a site's is that within a sphere whose radius is about 0.4 of its atom's shortest bond.", "A label such as Pd1 counts that element's sites, in the structure's order.", "Moments that are too large can reverse the polarisation's sign, as they do in iron.", "In our tests r²SCAN made most magnetic metals' net moments too large, a few by over half. A weak moment can be several times too large, and even a large one may not be real."], "caution": "Some of these results are doubtful; see the notes after them.", "values": {"magnetic_order": "ferromagnetic", "kind_of_order_is_decided_in_this_method": true, "net_moment_μB_per_formula_unit": 1.92, "magnetisation_T": 0.39, "site_moments_μB": {"Ni": 1.18, "Pd1": 0.26, "Pd2": 0.31, "Pd3": 0.28}, "spin_polarisation_at_fermi_level_percent": -72, "list_of_orders": [{"order": "parallel spins", "energy_meV_per_magnetic_atom": 0}, {"order": "spins opposed in none of the Ni–Ni pairs at 2.72 Å, half at 4.49 Å and none at 4.65 Å", "energy_meV_per_magnetic_atom": 18.8}, {"order": "spins opposed in none of the Ni–Ni pairs at 2.72 Å, all at 4.49 Å and none at 4.65 Å", "energy_meV_per_magnetic_atom": 34}, {"order": "spins opposed in none of the Ni–Ni pairs at 2.72 Å, none at 4.49 Å and all at 4.65 Å", "energy_meV_per_magnetic_atom": 47}, {"order": "spins opposed in all of the Ni–Ni pairs at 2.72 Å, none at 4.49 Å and none at 4.65 Å", "energy_meV_per_magnetic_atom": 72}]}, "structure": {"cell": {"a": 2.723, "b": 4.486, "c": 4.649}, "sites": [["Ni", "1a", 0, 0, 0], ["Pd", "1b", 0, 0.5, 0.3266], ["Pd", "1c", 0.5, 0, 0.4928], ["Pd", "1d", 0.5, 0.5, 0.8326]], "relaxed_in": "r²SCAN", "starting_structure": "a calculated one from the Alexandria database"}, "ground_state": {"method": "r²SCAN", "program": "dft", "energy_above_hull_meV_per_atom": 76}, "notes_on_the_results": {"notes": ["By their coarse meshes of k-points, the list's energies can be several meV off.", "The polarisation is averaged over about 0.1 eV, and is negative since it favours the minority spin.", "The crystal lies 76 meV per atom above another structure of this formula, one built by analogy with a form of NiPdPt₂, in space group P4/mmm.", "This is the lowest state found from 12 collinear starts. The list's distances and energies, per Ni, are from rougher runs with fewer k-points, on the structure relaxed from parallel spins. With the two compared states relaxed and with the full k-points, the best other state lies 11.2 meV per Ni higher. The best other state turns over less often than the simplest orders do, as with two layers up and two down, or unevenly, as with one spin in four. Against parallel spins, the lowest of the simplest lies at +36 meV per Ni with the full k-points. The list leaves out further states, from +53 up."]}}